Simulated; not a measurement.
{"formula": "CsPuBr6", "space_group": "R-3m", "property": "magnetic ordering temperature, exchange couplings and magnons", "method": {"name": "r²SCAN+U (U = 1 eV on Pu) fit to collinear orders' energies, with a classical Monte Carlo", "program": "The DFT code and UppASD 6.0.2", "known_error": "Our tests had too few crystals with such spins to give its error."}, "notes": ["These values belong to the calculated collinear order, which may well not be the real one, and another order would have others.", "The couplings are from the energies of collinear orders, with the relaxed crystal held. 10 runs were made, in cells of up to 32 atoms. The k-meshes have 25 to 50 points. The order's distortion, which is averaged out of the structure, is left out of these runs too. It lowers the calculated order, so the model can understate that order's stability and its ordering temperature.", "The Curie–Weiss temperature is much rougher than an ordering temperature, and can have the wrong sign where couplings compete.", "With the same couplings, quantum spins S would have mean-field and Curie–Weiss temperatures (S + 1)/S times as large as these classical ones.", "With a U the couplings and magnons may still be too strong. Classical spins order too low, which can hide that in the temperature.", "The remaining notes are on the crystal's structure and ground state.", "r²SCAN+U can choose the wrong magnetic order, or give one to a crystal that really has none."], "caution": "Some of these results are doubtful; see the notes after them.", "values": {"neel_temperature_K": null}, "structure": {"cell": {"a": 10.629, "c": 9.539}, "sites": [["Cs", "3a", 0, 0, 0], ["Pu", "3b", 0, 0, 0.5], ["Br", "18h", 0.1186, 0.8814, 0.665]], "relaxed_in": "r²SCAN+U (U = 1 eV on Pu)", "starting_structure": "a calculated one from the Alexandria database"}, "ground_state": {"method": "r²SCAN+U", "program": "dft", "energy_above_hull_meV_per_atom": 96, "magnetic_order": "antiferromagnetic"}, "notes_on_the_results": {"notes": ["Because of the f moments of Pu, none of the figures below is given as a value.", "They are fitted to E = −Σ J e·e over pairs of unit vectors, so a positive J favours parallel spins. There are 2 couplings, out to 8.8 Å, which take in those of longer bonds. The fit misses the energies by 0.07 meV per spin, where those energies span 13 meV per spin. The spins are Pu 3.0 μB, by the orders' net moments. Spin–orbit coupling is left out, and the functional describes the f moments of Pu badly, so what follows may be far from the truth. One of the orders lies 2.8 meV per spin below the calculated order.", "The chief couplings in meV, each with the first atom's number of such neighbours and how their spins lie: Pu–Pu −0.78 (6 at 6.91 Å, 67% opposed), −1.85 (6 at 8.84 Å, 67% opposed).", "All of one atom's couplings add up to: Pu +5.26 meV. In such a sum each counts as positive where it favours this order. In the model, parallel spins lie 11 meV per spin above this order, with the structure held.", "Cooled in UppASD, the model ends in a spiral or canted state, 3.0 meV per spin below this order. That gain is 53.6% of the cooled state's energy. In that state the Pu–Pu pairs at 6.91 Å that are opposed in this order have a mean cosine of −0.12, and the Pu–Pu pairs at 8.84 Å that are parallel in this order have a mean cosine of −0.97.", "In a classical Monte Carlo (UppASD) the cooled state orders at 31 K, against 43 K in mean field. That state isn't the collinear order that was calculated. The order's stiffness depends on distant couplings, which stand in for all longer ones, so the Monte Carlo's figure is rough. The Curie–Weiss temperature is −61 K for these classical spins.", "The remaining notes are on the crystal's structure and ground state.", "The ground state's moments on plutonium are the spins alone, without the orbital moments that spin–orbit coupling brings. The real moments on plutonium, and their order, may be quite different, or they may vanish.", "In its magnetic order, a distortion strains the crystal by up to 0.2% and shifts atoms by up to 0.01 Å, which is averaged out in the structure that is given."]}, "run_times": {"this_property": ["r²SCAN+U single point, 8 runs (spin-polarised): from 36 s (16 atoms, 32 k-points) to 2.5 min (32 atoms, 25 k-points) on 16 vCPUs (Intel Xeon), summing to 10 min.", "r²SCAN+U single point, 2 runs (16 atoms, 50 k-points, spin-polarised): 93 s to 2.8 min each on 4 vCPUs (Intel Xeon).", "UppASD, classical Heisenberg Monte Carlo temperature scan with the model's ground state (2 spins and 12 couplings per cell, supercells of some thousands of spins): 26 s on 16 vCPUs (Intel Xeon).", "Together these used 3.1 vCPU-hours."]}}